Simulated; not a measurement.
{"reaction": "Ti(vinyl)4 → TiH(vinyl)3 + C2H2", "what": "β-Hydride elimination from vinyl in tetravinyltitanium, in the gas", "ligands": {"vinyl": "vinyl"}, "about": "Each species is calculated as one uncharged molecule in vacuum, in its lowest form found, whatever its form in a real solid, liquid or vapour. Molecules are chosen to fill series, and some have never been made.", "series": ["β-Hydride elimination from vinyl in M(vinyl)4, in the gas", "β-Hydride elimination from X in TiX4, in the gas", "β-Hydride elimination from vinyl in Ti(vinyl)Z3, in the gas"], "method": {"program": "The DFT code, in Gaussian basis sets, with all electrons and scalar relativity (X2C).", "structures": "Shapes, conformers and spins were searched with the learned potential OrbMol-v2. The lowest few of each spin were then relaxed in PBE0-D3(BJ), which also gave the harmonic vibrations. That used x2c-TZVPPall on C and H, and the energies' basis on other atoms.", "energies": "Single points on those structures, each with a search for lower electronic states, in x2c-TZVPPall (quadruple zeta from K on) with added diffuse functions, and with no counterpoise correction. Open shells are unrestricted, and so is a singlet where that lowers it. Each species has the spin that is lowest in ωB97M-V, which is the main method. ωB97M(2) is a double hybrid.", "CCSD(T)": "On restricted Hartree–Fock orbitals, in x2c-TZVPPall, plus MP2's change on going to x2c-QZVPPall with added diffuse functions. Hf to Hg instead have cc-pwCVTZ-PP and cc-pwCVQZ-PP, with core potentials. The valence is correlated, with any shells just under it, and the rest is frozen. It isn't extrapolated to a complete basis.", "thermal_terms": "An ideal gas at 1 bar, of rigid rotors with PBE0-D3(BJ)'s unscaled harmonic vibrations. The entropy of modes under about 100 cm⁻¹ is damped by Grimme's formula. Only one conformer counts, so entropies and free energies of floppy molecules are rough. All the methods share these terms, and the spin–orbit shift.", "charges_and_bond_orders": "Intrinsic charges and spin populations come from the DFT code's own form of intrinsic atomic orbitals, and bond orders are Wiberg–Mayer indices in similar orbitals.", "spin_orbit_coupling": "Only degenerate radicals' first-order lowering is counted, from their PBE0 orbitals, or for a free atom from the DFT code's built-in PBE atom."}, "check_against_measurements": "This kind of step is unchecked, as the check had no such case. On 16 measured enthalpies of reductive elimination (of H2, CH4, SiH4 or a halogen, mostly from groups 13 and 14), ωB97M-V is off by a mean of 11 kJ/mol (3.7%), and passes the marks that were set beforehand.", "check_of_the_search": "Of 139 random reactions that were searched again, with 2.5 times the effort and other random starts, 0 of 263 species and 2 of 32 saddles came out over 4 kJ/mol lower. The largest fall in a barrier was 41 kJ/mol (13%). The reaction enthalpies moved by a mean of 0.1 kJ/mol (0.04%). That leaves out 1 whose repeat hadn't ended.", "products_less_reactants": {"enthalpy_at_298_K_kJ_per_mol": {"ωB97M-V": 162.9, "PBE0-D3(BJ)": 178.8, "r²SCAN-D4": 174.7, "ωB97M(2)": 147.4, "CCSD(T)": 153.1}, "agreement": "The 5 values agree on its sign. They span 31 kJ/mol, or 19% of ωB97M-V's.", "its_parts_kJ_per_mol": {"ωB97M-V electronic energy": 181.5, "spin–orbit shift": 0.0, "PBE0-D3(BJ) zero-point energy": -15.8, "heating to 298 K": -2.8}, "PBE0-D3(BJ)_entropy_at_298_K_J_per_mol_K": 89, "ωB97M-V_Gibbs_energy_at_1_bar_kJ_per_mol": {"298 K": 136, "500 K": 114, "700 K": 91}, "D3(BJ)_dispersion's_part_of_PBE0's_value_kJ_per_mol": 11.8}, "barrier": {"path": "One step, in the reactant's spin, in which a hydrogen moves from the ligand's β carbon to the centre, through a four-membered ring. No other mechanism was searched, and one may be faster.", "no_result": "The learned potential OrbMol-v2 found a saddle point, but neither PBE0-D3(BJ) nor ωB97M-V gave one from it that joins these reactants and products. That doesn't show that there is none."}, "species": [{"species": "Ti(vinyl)4", "name": "tetravinyltitanium", "formula": "C8H12Ti", "spin": "singlet", "starts_relaxed": {"by the learned potential": 48, "by DFT, until clearly higher": 3}, "in_PBE0-D3(BJ)": {"bonds_to_the_centre": [{"ligand": "vinyl", "count": 1, "distances_Å": {"Ti–C": 2.07}, "bond_order": 0.85, "relaxed_force_constant_N_per_m": 190, "ligand's_intrinsic_charge_e": -0.36}, {"ligand": "vinyl", "count": 3, "distances_Å": {"Ti–C": 2.045}, "bond_order": 0.86, "relaxed_force_constant_N_per_m": 177, "ligand's_intrinsic_charge_e": -0.32}], "angles_degrees": {"C–Ti–C": [107, 109, 111, 112]}, "centre's_charge_e": {"intrinsic": 1.32, "Bader": 1.97}, "dipole_moment_D": 0.22, "highest_filled_level_eV": -7.42, "orbital_gap_eV": 5.58, "zero_point_energy_kJ_per_mol": 428.5, "entropy_at_298_K_J_per_mol_K": 501, "strongest_harmonic_infrared_bands_[cm⁻¹,km/mol]": [[569, 98], [596, 279], [991, 108], [1033, 69], [1430, 63]], "atoms_Å": "Ti 0.000 0.000 0.000; C 1.099 2.750 -0.736; C 0.160 1.829 -0.956; H 1.882 2.608 0.004; H 1.139 3.690 -1.284; H -0.583 2.059 -1.726; C 1.020 -1.379 -2.150; C -0.124 -1.424 -1.463; H 1.805 -0.659 -1.910; H 1.256 -2.033 -2.989; H -0.883 -2.154 -1.735; C -2.760 0.149 0.253; C -1.730 0.058 1.096; H -2.615 0.193 -0.829; H -3.804 0.186 0.564; H -1.925 0.012 2.166; C 1.536 0.624 2.157; C 1.638 -0.288 1.189; H 2.249 0.738 2.973; H 0.708 1.337 2.188; H 2.473 -0.985 1.190"}}, {"species": "TiH(vinyl)3", "name": "hydridotrivinyltitanium", "formula": "C6H10Ti", "spin": "singlet", "starts_relaxed": {"by the learned potential": 48, "by DFT, until clearly higher": 4}, "in_PBE0-D3(BJ)": {"bonds_to_the_centre": [{"ligand": "H", "count": 1, "distances_Å": {"Ti–H": 1.754}, "bond_order": 0.67, "relaxed_force_constant_N_per_m": 140, "ligand's_intrinsic_charge_e": -0.35}, {"ligand": "vinyl", "count": 3, "distances_Å": {"Ti–C": 2.013}, "bond_order": 0.79, "relaxed_force_constant_N_per_m": 238, "ligand's_intrinsic_charge_e": -0.24}], "angles_degrees": {"C–Ti–C": [95], "C–Ti–H": [121, 122]}, "centre's_charge_e": {"intrinsic": 1.05, "Bader": 1.82}, "dipole_moment_D": 0.23, "highest_filled_level_eV": -7.21, "orbital_gap_eV": 6.13, "zero_point_energy_kJ_per_mol": 341.2, "entropy_at_298_K_J_per_mol_K": 390, "strongest_harmonic_infrared_bands_[cm⁻¹,km/mol]": [[602, 111], [958, 95], [1037, 81], [1194, 76], [1569, 259]], "atoms_Å": "Ti 0.000 0.000 0.000; H 1.045 -0.611 1.269; C 1.717 1.483 -0.537; C 0.575 1.506 -1.205; H 2.604 2.099 -0.662; H 1.869 0.744 0.301; H 0.337 2.175 -2.020; C 0.043 -2.149 -0.899; C -0.649 -1.188 -1.489; H 0.618 -1.933 0.047; H 0.166 -3.190 -1.186; H -1.231 -1.296 -2.394; C -1.541 0.498 1.678; C -1.806 0.786 0.413; H -0.563 0.013 1.956; H -2.148 0.662 2.565; H -2.711 1.252 0.050"}}, {"species": "C2H2", "name": "acetylene", "formula": "C2H2", "smiles": "C#C", "spin": "singlet"}], "run_times": ["search over shapes, conformers and spins, with the learned potential OrbMol-v2, 3 runs (4 to 21 atoms): 14 to 300 s each on 4 vCPUs (AMD EPYC).", "PBE0-D3(BJ) relaxations and vibrations, in the DFT code, 2 runs (17 to 21 atoms): 249 to 565 s each on 8 vCPUs (AMD EPYC, Intel Xeon).", "single points in four functionals, with PBE0's charges and bond orders, in the DFT code, 2 runs (17 to 21 atoms): 93 to 168 s each on 8 vCPUs (AMD EPYC).", "PBE0-D3(BJ) relaxations and vibrations, in the DFT code (4 atoms): 8 s on 4 vCPUs (AMD EPYC).", "single points in four functionals, with PBE0's charges and bond orders, in the DFT code (4 atoms): 18 s on 4 vCPUs (AMD EPYC).", "CCSD(T) in a triple-zeta basis, and MP2 in a quadruple-zeta one, in the DFT code (21 atoms): 569 s on 32 vCPUs (AMD EPYC).", "CCSD(T) in a triple-zeta basis, and MP2 in a quadruple-zeta one, in the DFT code (17 atoms): 214 s on 16 vCPUs (AMD EPYC).", "CCSD(T) in a triple-zeta basis, and MP2 in a quadruple-zeta one, in the DFT code (4 atoms): 8 s on 4 vCPUs (AMD EPYC).", "search for the saddle point, with the learned potential OrbMol-v2 (21 atoms): 697 s on 4 vCPUs (AMD EPYC).", "PBE0-D3(BJ) saddle search and vibrations, in the DFT code (21 atoms): 1,376 s on 8 vCPUs (Intel Xeon).", "ωB97M-V saddle search, relaxations and vibrations, in the DFT code (21 atoms): 739 s on 16 vCPUs (AMD EPYC)."]}